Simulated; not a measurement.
{"formula": "Ni0.25Mg0.75O", "space_group": "Fm-3m", "property": "random alloy", "of": {"alloy": "Ni1-xMgxO", "x": 0.75}, "method": {"name": "r²SCAN+U (U = 2.4 eV on Ni) on a special quasirandom cell of 64 atoms, at 0 K and without the entropy of mixing; the gap is HSE06's without spin–orbit coupling, from that cell's highest filled level to its lowest empty one", "program": "The DFT code, and icet 4.0 for the arrangement", "known_error": "In our tests on 44 magnetic insulators of 3d metals, HSE06 missed the measured gap, mostly an edge of absorption, by 0.7 eV on average, and was usually too wide."}, "notes": ["The gap is that of one small arrangement, whose outermost levels may lie on a few atoms, so it can differ in a larger cell.", "The cell's spins were started in the antiferromagnetic order that was found for NiO. No other start was tried, so a lower state may exist, and a real alloy's spins may be disordered. The mixing energy is taken from each end member's own lowest state, which for MgO has no moments.", "r²SCAN+U can choose the wrong magnetic order for an end member, or give one to a crystal that really has none.", "The distances are means over each shared site's 6 nearest atoms.", "The formation energy is relative to hcp Mg, Ni's fitted energy and O₂'s fitted energy."], "structure": {"cell": {"a": 4.197}, "sites": [[{"Ni": 0.25, "Mg": 0.75}, "4a", 0, 0, 0], ["O", "4b", 0.5, 0.5, 0.5]], "relaxed_in": "r²SCAN+U", "starting_structure": "one between the relaxed NiO and MgO, both begun in the structure of NiO, which is a measured one from the Crystallography Open Database"}, "values": {"band_gap_eV": 5.22, "mixing_energy_meV_per_atom": -6.3, "interaction_parameter_eV_per_shared_site": -0.067, "formation_energy_eV_per_atom": -2.6, "net_spin_moment_μB_per_atom": null, "mean_sizes_of_spin_moments_in_atomic_spheres_μB": {"Ni": 1.68}, "density_g_per_cm3": 4.39, "volume_Å3_per_atom": 9.24, "volume_above_vegards_law_percent": -0.1, "mean_nearest_neighbour_distances_Å": {"Ni–O": 2.1, "Mg–O": 2.1}}, "ground_state": {"method": "r²SCAN+U", "program": "dft", "energy_above_hull_meV_per_atom": 7}, "notes_on_the_results": {"notes": ["Among measured and predicted phases the hull is of Mg3NiO4 (Pm-3m), and lies 13 meV per atom below the end members in this structure, from which the mixing energy is taken.", "The cell's net moment of 0.06 μB per atom doesn't count as a value, since it depends on how this one arrangement shares the atoms between the two directions of spin.", "The structure is the supercell's average, in NiO's symmetry, and the atoms lie up to 0.03 Å from its sites. A learned potential took the relaxation's first steps, and DFT finished it.", "The crystal lies 7 meV per atom above another structure of this formula, one from the Materials Project in space group Pm-3m. That structure has a formation energy of −2.607 eV per atom and 9.3 Å³ per atom, and is listed with 8 atoms in its primitive cell. On its own mesh of k-points, that structure's gap is 3.9 eV in r²SCAN+U (a full calculation may find another magnetic order, and a gap that differs by about 1 eV)."]}, "run_times": {"this_property": ["r²SCAN+U single point, 10 runs: from 2 s (2 atoms, 8×8×8 k-mesh, spin-polarised) to 8 s (4 atoms, 1,323 k-points, spin-polarised) on 4 vCPUs, summing to 35 s.", "r²SCAN+U single point (64 atoms, 96 k-points, spin-polarised): 19 min on 16 vCPUs (AMD EPYC).", "r²SCAN+U relaxation, 2 runs (spin-polarised, 5 steps): 5 s (2 atoms, 8×8×8 k-mesh) and 8 s (4 atoms, 256 k-points) on 4 vCPUs (Intel Xeon).", "r²SCAN+U relaxation (64 atoms, 3×3×3 k-mesh, spin-polarised, 4 steps): 5.2 min on 16 vCPUs (AMD EPYC).", "r²SCAN+U single point with band energies, 2 runs (4 atoms, 1,323 k-points, spin-polarised): 9 s (bands at 156 k-points) and 9 s (bands at 35 k-points) on 4 vCPUs (Intel Xeon).", "r²SCAN+U single point with band energies, 3 runs (64 atoms, 96 k-points, spin-polarised): from 17 min (bands at 15 k-points) to 38 min (bands at 52 k-points) on 16 vCPUs, summing to 72 min.", "The learned potential PET-MAD, first guess at the structure, which DFT may not use (2 atoms): 14 s on 4 vCPUs (AMD EPYC).", "r²SCAN single point, 3 runs (2 atoms): from 1 s (8×8×8 k-mesh, spin-polarised) to 2 s (2,000 k-points) on 4 vCPUs (Intel Xeon), summing to 5 s.", "r²SCAN relaxation, 3 runs (2 atoms): from 1 s (8×8×8 k-mesh, 4 steps) to 2 s (6×6×6 k-mesh, 6 steps) on 4 vCPUs (Intel Xeon), summing to 4 s.", "r²SCAN single point with band energies, 2 runs (2 atoms, 2,000 k-points): 1 s (bands at 108 k-points) and 2 s (bands at 2 k-points) on 4 vCPUs (Intel Xeon).", "The learned potential PET-OMat, relaxations of the shaken end members, with the choice of their supercell (64 atoms): 29 s on 4 vCPUs (AMD EPYC).", "icet and the learned potential PET-OMat, search for a special quasirandom structure, and its relaxation to start DFT from (64 atoms): 39 s on 4 vCPUs (AMD EPYC).", "HSE06 single point with band energies (64 atoms, 12 k-points, bands at 4 k-points, spin-polarised): 12 min on 32 vCPUs (AMD EPYC).", "Together these used 32 vCPU-hours.", "Its runs, timed or not, include those on its pure end members."]}}